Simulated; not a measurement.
{"material": "amorphous SiO₂/largely crystalline HfO₂ with an oxide layer of 75% Zr and 25% Mg", "family": "dipole layers between amorphous silica and largely crystalline hafnia", "design": {"dopant": "Mg", "codopant": "Zr", "share": 75}, "added_cations_1e14_per_cm2": {"Mg": 1.81, "Zr": 5.44}, "method": "Learned potentials made this structure. NEP89 quenched the two films, and PET-MAD relaxed them, and then, with every mass set to 25 u, melted the middle of the stack at 5000 K, held it at 3200 K for 4.5 ps, cooled it to 1400 K in 9 ps and then to 100 K, and relaxed it. r²SCAN at 500 eV (PAW, Γ point, dipole correction) then relaxed it for up to 12 steps, towards 0.12 eV/Å. Atoms tagged 0 stayed where the potentials put them, and those tagged 2 moved as one body. The undoped stacks' and crystalline oxides' values were calculated beforehand in the DFT code, with the same PAW files. A threshold shift is the vacuum step of a blank, which is the same stack with a layer of HfO₂, less this stack's.", "check_against_measurements": "This method missed its check: for six elements, differences between mean shifts were 0.32 V off, where 0.25 was allowed and predicting no change gives 0.44. That supports a large change's direction, and not its size. The other quantities are unchecked. No measured shift was compared for Zr.", "limits": "There is no silicon channel, gate metal or fixed charge, and the layer was put at the interface by hand. The potentials have no explicit long-range electrostatics. PET-MAD's energies favour large dipoles more than r²SCAN's do, so it probably exaggerates differences between layers. The slab's free faces can set its gap. The melt's height is fixed by an assumed volume for each oxide, which the added thickness mostly repeats.", "note": "This is one small glass. Its step scatters from glass to glass by 0.6 to 1.2 V, depending on the layer, so only the mean of many is a prediction. A state's shares are as the DFT code divides it among the atoms, and another division would give other shares.", "zero_of_the_shifts": "The blank only adds HfO₂ to HfO₂, which should shift nothing, yet its vacuum step lies 0.26 ± 0.05 V from that of the stack with no layer, for an unknown cause. So the zero of these shifts is unsure by about that much, and those from the blank were mostly more negative than the measured ones. This layer's mean shift is negative from the blank and positive from the stack with no layer, so the calculation doesn't show which way it moves a threshold.", "threshold_shift_of_all_cells_V": {"mean": -0.092, "standard_error": 0.061, "cells": 128, "mean_from_the_stack_with_no_layer": 0.173}, "r2SCAN": {"vacuum_step_hafnia_less_silica_eV": -1.58, "slab_gap_eV": 4.049, "highest_filled_state_shares": {"O": 0.94, "Si": 0.04, "Hf": 0.0, "Zr": 0.01, "Mg": 0.02}, "lowest_empty_state_shares": {"O": 0.39, "Si": 0.0, "Hf": 0.61, "Zr": 0.0, "Mg": 0.0}, "threshold_shift_V": 0.162, "largest_force_left_eV_per_angstrom": 0.09, "dopants": {"Mg": {"effective_coordination_number": 3.9, "oxygen_bond_angstrom": 2.002, "share_of_its_oxygens_on_Si": 0.88, "share_of_its_oxygens_on_Hf": 0.25}, "Zr": {"effective_coordination_number": 5.47, "oxygen_bond_angstrom": 2.099, "share_of_its_oxygens_on_Si": 0.55, "share_of_its_oxygens_on_Hf": 0.48}}, "Si_O_Si_bridges": 38, "oxygens_on_one_Si": 20, "O_O_bonds": 0}, "structure_from_the_learned_potentials": {"cell_angstrom": [10.5, 10.5, 29.0], "elements": "O O O O O O Si O O O O O Si Si O O Si O O Si O O Si Si O O O Si O Si Si O O O O O Si O O O Si O O Si Si Si O Si Si Si Si Si O O Si Si O O O O O Si O O Si O O O O O O O Hf O Hf Hf O Hf Hf Hf O Hf O O O O O O O Hf Hf O Hf Hf O O O O Hf O O O Hf O O O O Hf O O O O O Hf O O O Hf Hf Hf O Hf O O O Hf Hf O O O O O O O O O O Hf Hf O O O Hf O O Zr O Zr Zr Mg O Zr O O O O O O Zr O Zr Mg O O O O", "tags": "1101110100001111010000111111010101100110101000101111100111111001100000012111212122221221212121112122112121121112211121111222212211221222212111221111111111111111111111", "positions_angstrom": [[9.348, 3.444, 11.696], [9.481, 8.651, 14.289], [5.738, 10.232, 6.327], [3.806, 8.606, 15.279], [2.955, 5.547, 14.276], [4.122, 0.963, 10.879], [6.43, 6.566, 7.556], [2.836, 7.432, 11.585], [1.25, 0.537, 7.44], [0.655, 1.933, 5.32], [3.642, 8.702, 6.766], [6.142, 5.999, 9.077], [6.522, 1.736, 13.298], [7.207, 5.945, 10.367], [10.068, 1.283, 9.093], [6.722, 8.61, 13.725], [0.728, 7.141, 7.956], [2.189, 1.753, 9.525], [9.621, 7.134, 5.41], [8.644, 1.46, 8.295], [10.139, 5.967, 7.714], [3.02, 0.403, 5.647], [3.728, 9.83, 16.265], [7.685, 5.552, 15.288], [8.808, 6.237, 10.102], [3.233, 2.106, 14.339], [0.535, 5.329, 11.343], [1.54, 5.106, 14.906], [0.461, 9.756, 5.215], [6.575, 7.184, 13.089], [0.999, 1.764, 8.477], [5.967, 3.095, 14.019], [2.16, 6.698, 7.304], [0.764, 7.234, 9.568], [7.059, 4.421, 10.902], [4.944, 6.432, 6.841], [1.363, 0.512, 5.824], [7.932, 2.473, 9.392], [1.253, 7.867, 14.048], [7.773, 0.113, 8.069], [3.251, 0.52, 9.59], [8.379, 9.39, 5.898], [7.267, 1.996, 11.899], [7.14, 9.61, 6.955], [4.124, 10.233, 6.705], [3.674, 7.267, 7.476], [3.16, 9.971, 12.963], [10.28, 2.947, 6.305], [3.534, 8.254, 10.398], [10.28, 6.632, 10.721], [0.112, 8.646, 13.117], [7.957, 3.075, 10.923], [1.294, 2.802, 12.244], [0.056, 8.493, 7.361], [9.87, 8.713, 5.908], [4.444, 10.351, 12.038], [7.629, 6.08, 13.772], [10.109, 7.756, 11.864], [7.169, 4.102, 17.811], [5.059, 6.819, 20.21], [8.658, 6.394, 16.288], [9.252, 5.818, 6.358], [8.962, 2.128, 6.843], [6.784, 7.012, 11.484], [0.255, 4.029, 12.264], [9.746, 4.379, 5.714], [3.961, 7.389, 9.071], [6.796, 8.162, 7.619], [7.65, 5.815, 6.763], [4.055, 0.388, 8.198], [0.745, 3.134, 7.62], [2.634, 9.541, 9.879], [5.145, 6.634, 22.255], [8.656, 4.256, 19.893], [5.187, 0.282, 18.584], [8.592, 5.653, 18.394], [5.144, 2.75, 23.728], [6.66, 7.98, 19.712], [3.395, 4.046, 23.358], [1.588, 0.144, 18.291], [1.645, 2.751, 23.731], [6.896, 9.298, 23.356], [10.395, 0.268, 21.97], [6.895, 2.797, 21.774], [6.117, 5.425, 15.78], [5.147, 8.003, 23.726], [5.145, 10.443, 23.78], [1.871, 9.324, 19.837], [3.393, 2.796, 21.774], [1.639, 5.54, 18.212], [3.395, 9.297, 23.356], [7.02, 9.641, 18.617], [6.893, 4.047, 23.358], [10.41, 2.946, 19.571], [2.413, 0.342, 16.211], [1.573, 1.624, 20.112], [3.395, 0.269, 21.966], [4.961, 3.335, 16.491], [8.643, 6.633, 22.256], [10.398, 8.047, 21.77], [10.034, 10.024, 19.121], [8.65, 1.672, 19.915], [10.395, 9.294, 23.357], [3.364, 1.462, 18.304], [3.396, 5.519, 21.969], [10.324, 6.842, 18.199], [5.171, 1.634, 20.148], [1.644, 6.633, 22.254], [0.328, 1.678, 14.742], [10.255, 4.287, 17.864], [8.655, 1.818, 16.69], [8.645, 8.002, 23.727], [8.644, 10.444, 23.785], [6.962, 2.988, 19.602], [1.556, 4.175, 19.786], [8.812, 9.425, 16.593], [10.396, 2.794, 21.776], [8.554, 0.294, 18.024], [0.109, 8.212, 19.672], [3.308, 2.98, 19.665], [0.966, 8.947, 17.28], [5.146, 1.384, 22.256], [3.396, 8.046, 21.772], [1.645, 5.192, 23.781], [5.144, 5.193, 23.783], [5.143, 5.115, 17.734], [1.645, 1.383, 22.258], [8.646, 2.752, 23.731], [6.69, 6.554, 18.278], [5.15, 4.079, 19.487], [8.641, 5.192, 23.784], [6.894, 5.519, 21.968], [1.694, 6.798, 19.987], [6.898, 8.047, 21.771], [1.644, 8.001, 23.725], [6.897, 0.271, 21.968], [1.646, 10.442, 23.784], [3.461, 8.006, 19.567], [10.394, 4.047, 23.36], [4.99, 0.372, 16.418], [5.013, 9.301, 19.962], [8.617, 7.161, 20.026], [8.647, 1.384, 22.259], [10.393, 5.519, 21.97], [4.814, 8.991, 11.189], [3.268, 7.679, 13.545], [1.667, 3.742, 15.838], [3.195, 2.361, 16.246], [6.859, 2.65, 16.022], [7.892, 9.705, 14.75], [0.415, 1.789, 17.804], [1.673, 1.181, 13.356], [0.502, 10.142, 12.725], [7.408, 1.159, 14.555], [8.346, 4.007, 15.349], [1.078, 6.132, 16.098], [5.062, 6.583, 13.362], [0.329, 4.648, 13.86], [10.157, 2.947, 16.029], [3.125, 4.083, 17.877], [10.289, 7.939, 16.082], [4.892, 4.797, 14.219], [6.681, 1.611, 18.052], [5.508, 0.54, 12.994], [3.63, 9.368, 17.88], [3.512, 6.533, 18.058]]}, "structure_after_r2SCAN": {"cell_angstrom": [10.5, 10.5, 29.0], "elements": "O O O O O O Si O O O O O Si Si O O Si O O Si O O Si Si O O O Si O Si Si O O O O O Si O O O Si O O Si Si Si O Si Si Si Si Si O O Si Si O O O O O Si O O Si O O O O O O O Hf O Hf Hf O Hf Hf Hf O Hf O O O O O O O Hf Hf O Hf Hf O O O O Hf O O O Hf O O O O Hf O O O O O Hf O O O Hf Hf Hf O Hf O O O Hf Hf O O O O O O O O O O Hf Hf O O O Hf O O Zr O Zr Zr Mg O Zr O O O O O O Zr O Zr Mg O O O O", "tags": "1101110100001111010000111111010101100110101000101111100111111001100000012111212122221221212121112122112121121112211121111222212211221222212111221111111111111111111111", "positions_angstrom": [[9.193, 3.295, 11.659], [9.318, 8.434, 14.177], [5.738, 10.232, 6.327], [3.641, 8.265, 15.18], [2.786, 5.282, 14.172], [4.036, 0.841, 10.925], [6.43, 6.566, 7.556], [2.682, 7.319, 11.492], [1.25, 0.537, 7.44], [0.655, 1.933, 5.32], [3.642, 8.702, 6.766], [6.142, 5.999, 9.077], [6.414, 1.527, 13.2], [7.169, 5.841, 10.351], [10.063, 1.304, 9.101], [6.501, 8.333, 13.771], [0.728, 7.141, 7.956], [2.196, 1.733, 9.513], [9.621, 7.134, 5.41], [8.644, 1.46, 8.295], [10.139, 5.967, 7.714], [3.02, 0.403, 5.647], [3.474, 9.52, 16.117], [7.494, 5.25, 15.151], [8.757, 6.042, 10.016], [3.038, 1.836, 14.202], [0.493, 5.064, 11.126], [1.358, 4.826, 14.773], [0.461, 9.756, 5.215], [6.418, 6.958, 13.029], [0.999, 1.764, 8.477], [5.789, 2.848, 13.918], [2.16, 6.698, 7.304], [0.717, 7.176, 9.568], [6.925, 4.33, 10.897], [4.944, 6.432, 6.841], [1.363, 0.512, 5.824], [7.86, 2.454, 9.338], [1.1, 7.621, 13.99], [7.773, 0.113, 8.069], [3.222, 0.474, 9.576], [8.379, 9.39, 5.898], [7.105, 1.84, 11.787], [7.14, 9.61, 6.955], [4.124, 10.233, 6.705], [3.674, 7.267, 7.476], [3.021, 9.781, 12.931], [10.28, 2.947, 6.305], [3.426, 8.191, 10.37], [10.233, 6.416, 10.622], [-0.027, 8.384, 13.036], [7.809, 2.975, 10.881], [1.149, 2.567, 12.098], [0.056, 8.493, 7.361], [9.87, 8.713, 5.908], [4.319, 10.182, 12.049], [7.457, 5.811, 13.655], [9.99, 7.422, 11.846], [6.921, 3.778, 17.67], [4.787, 6.468, 20.029], [8.419, 6.109, 16.172], [9.252, 5.818, 6.358], [8.962, 2.128, 6.843], [6.768, 6.936, 11.448], [0.148, 3.824, 12.114], [9.746, 4.379, 5.714], [3.961, 7.389, 9.071], [6.796, 8.162, 7.619], [7.65, 5.815, 6.763], [4.055, 0.388, 8.198], [0.745, 3.134, 7.62], [2.569, 9.497, 9.826], [4.864, 6.268, 22.077], [8.394, 3.914, 19.743], [4.926, -0.055, 18.431], [8.342, 5.327, 18.251], [4.863, 2.384, 23.55], [6.386, 7.639, 19.535], [3.113, 3.68, 23.18], [1.331, -0.182, 18.149], [1.364, 2.385, 23.552], [6.614, 8.932, 23.178], [10.114, -0.098, 21.792], [6.613, 2.431, 21.596], [5.926, 5.065, 15.63], [4.866, 7.637, 23.548], [4.863, 10.077, 23.602], [1.612, 8.991, 19.697], [3.111, 2.43, 21.595], [1.367, 5.202, 18.061], [3.113, 8.931, 23.178], [6.75, 9.306, 18.455], [6.611, 3.681, 23.18], [10.149, 2.61, 19.405], [2.148, 0.004, 16.041], [1.298, 1.273, 19.946], [3.113, -0.097, 21.788], [4.716, 3.014, 16.373], [8.361, 6.267, 22.078], [10.117, 7.681, 21.591], [9.785, 9.717, 18.963], [8.378, 1.322, 19.752], [10.114, 8.928, 23.179], [3.105, 1.124, 18.161], [3.114, 5.153, 21.791], [10.068, 6.506, 18.053], [4.905, 1.29, 19.983], [1.363, 6.267, 22.076], [0.104, 1.389, 14.568], [10.003, 3.967, 17.713], [8.426, 1.554, 16.633], [8.364, 7.636, 23.549], [8.363, 10.078, 23.607], [6.696, 2.651, 19.44], [1.281, 3.834, 19.644], [8.603, 9.137, 16.469], [10.114, 2.428, 21.598], [8.28, -0.024, 17.892], [-0.15, 7.895, 19.499], [3.038, 2.642, 19.501], [0.724, 8.586, 17.189], [4.864, 1.018, 22.077], [3.114, 7.68, 21.593], [1.363, 4.826, 23.603], [4.863, 4.827, 23.604], [4.875, 4.798, 17.592], [1.363, 1.017, 22.079], [8.365, 2.386, 23.552], [6.426, 6.213, 18.115], [4.886, 3.738, 19.321], [8.36, 4.826, 23.606], [6.612, 5.153, 21.79], [1.425, 6.461, 19.818], [6.617, 7.681, 21.592], [1.363, 7.635, 23.547], [6.616, -0.095, 21.79], [1.364, 10.076, 23.605], [3.19, 7.672, 19.397], [10.112, 3.681, 23.182], [4.704, 0.09, 16.273], [4.743, 8.957, 19.802], [8.344, 6.822, 19.855], [8.365, 1.018, 22.081], [10.111, 5.153, 21.792], [4.707, 8.847, 11.19], [3.107, 7.395, 13.449], [1.448, 3.443, 15.665], [2.973, 2.032, 16.107], [6.646, 2.42, 15.922], [7.721, 9.484, 14.64], [0.222, 1.495, 17.634], [1.485, 0.929, 13.205], [0.37, 9.855, 12.572], [7.321, 0.97, 14.446], [8.181, 3.728, 15.225], [0.857, 5.825, 15.966], [4.904, 6.311, 13.192], [0.189, 4.47, 13.67], [9.943, 2.615, 15.901], [2.85, 3.742, 17.735], [10.062, 7.626, 15.948], [4.704, 4.522, 14.032], [6.406, 1.287, 17.892], [5.444, 0.283, 12.979], [3.367, 9.047, 17.723], [3.246, 6.197, 17.89]]}, "run_times": ["melt and quench of 2 cells with the learned potential PET-MAD, 64 runs (166 atoms): 2,265 to 5,915 s each on 4 vCPUs (AMD EPYC, Intel Xeon).", "r²SCAN relaxation, 128 runs (166 atoms): 116 to 1,186 s each on 16 vCPUs (AMD EPYC, Intel Xeon).", "HSE06 single point, 4 runs (166 atoms): 663 to 795 s each on 16 vCPUs (AMD EPYC, Intel Xeon)."]}